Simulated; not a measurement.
{"formula": "CsAgPS3", "space_group": "C2/m", "property": "refractive index and optical absorption", "method": {"name": "r²SCAN+rVV10 by independent particles, moved to HSE06's gap, without excitons, local fields, phonons or spin–orbit coupling", "program": "dft", "known_error": "In our tests on 54 crystals with direct gaps over 1.2 eV, it missed the refractive index measured below the gap by 3% on average, while Abbe numbers were about a quarter too high, and absorption near the edge was often only half the measured."}, "notes": ["The onsets share the error of HSE06's gap. In our tests on 80 compounds of Cu or Ag, HSE06 missed the measured gap by 0.35 eV on average, and was usually too narrow.", "Coordinates of k are in the reciprocal axes of the conventional cell.", "The remaining notes are on the crystal's structure and ground state.", "r²SCAN+rVV10 puts Cu's and Ag's filled d levels too high, so such a compound's gap is typically 0.6 to 1.1 eV too narrow, and can close."], "values": {"refractive_index_at_long_wavelengths": 2.15, "electronic_permittivity": 4.63, "refractive_index_at_589_nm": 2.24, "refractive_index_at_589_nm_by_polarisation": {"at 7° from a": 2.2, "along b": 2.26, "nearly perpendicular to the ab plane": 2.27}, "birefringence_at_long_wavelengths": 0.065, "birefringence_at_589_nm": 0.076, "abbe_number": 16, "onset_of_direct_absorption_at_1_per_μm_eV": 3.11, "onset_above_band_gap_eV": 0.18, "onset_of_direct_absorption_at_10_per_μm_eV": 4.11, "direct_absorption_at_589_nm_per_μm": 0, "efficiency_of_an_ideal_solar_cell_0.5_μm_thick_by_direct_absorption_percent": 3.2}, "structure": {"cell": {"a": 12.477, "b": 7.081, "c": 7.942, "beta": 110.84}, "sites": [["Cs", "4i", 0.197, 0, 0.7226], ["Ag", "4g", 0, 0.2532, 0], ["P", "4i", 0.4792, 0, 0.3488], ["S", "4i", 0.3105, 0, 0.2185], ["S", "8j", 0.062, 0.2584, 0.317]], "relaxed_in": "r²SCAN+rVV10", "starting_structure": "a calculated one from the Open Quantum Materials Database"}, "ground_state": {"method": "r²SCAN+rVV10", "program": "dft", "energy_above_hull_meV_per_atom": 27, "magnetic_order": "none"}, "notes_on_the_results": {"notes": ["Every transition is moved up by 0.71 eV, which makes the least direct gap 2.94 eV, as in HSE06. That is also its band gap, to within 0.02 eV.", "The transition across r²SCAN+rVV10's least direct gap, at the zone-boundary point k = (0, 0, 0.5), is weak: its Kane energy 2|p|²/m is 0.08 eV, as a mean over polarisations. The first transition at that point whose mean Kane energy is 1 eV or more lies 1.17 eV higher.", "Some polarisation reaches 1 per μm at 3.07 eV, and at 3.78 eV all of them do, a spread of 0.71 eV. The first polarisation lies along b and the last nearly perpendicular to the bc plane, 90° apart.", "Up to 10 eV, the mean ε₂, smoothed by 0.1 eV, has peaks of 5.9 at 6.1 eV and 5.4 at 8.2 eV.", "Sunlight (AM1.5G) offers 2.2 mA/cm² above the band gap of 2.93 eV, of which a film 500 nm thick on a mirror, with no reflection at its front, absorbs 1.3. With only the radiative loss of a perfect absorber with that gap, a film's efficiency would be 3.2%.", "The remaining notes are on the crystal's structure and ground state.", "The crystal lies 27 meV per atom above another structure of this formula, one built by analogy with a form of CsCuPS₃, in space group P2_1/c."]}, "run_times": {"this_property": ["HSE06 single point with band energies (12 atoms, 30 k-points, bands at 5 k-points): 14 s on 16 vCPUs (AMD EPYC).", "r²SCAN+rVV10 single point with independent-particle optics (12 atoms, 48 k-points, 110 bands, k·p interpolation between the k-points): 50 s on 4 vCPUs (AMD EPYC).", "r²SCAN+rVV10 single point with independent-particle optics (12 atoms, 48 k-points, 1 k-point for the optics, 23 empty bands): 28 s on 4 vCPUs (AMD EPYC).", "Together these used 8.9 vCPU-minutes."]}}